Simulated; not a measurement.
{"formula": "RbCrV2O7", "space_group": "P2/c", "property": "surface energy and band edges", "of": {"face": "(1 0 0)", "termination": "half a plane of Rb, with O at 1.27 Å beneath it as cut"}, "method": {"name": "r²SCAN+U (U = 1 eV on Cr and 1 eV on V) on a slab, with HSE06 for the band edges that are marked so", "program": "dft", "known_error": "Magnets with a gap are untested, and on ten faces of other crystals ionisation energies were on average 0.8 eV too low in r²SCAN and 0.4 eV off in HSE06, and up to 1.7 and 1.1 too low. No slab in those tests had a U."}, "notes": ["The slab was started in the crystal's magnetic order, and no other was tried at the face.", "The moments are sizes, for each element's outermost atoms, however deep those lie. Each is within a sphere whose radius is about 0.4 of its atom's shortest bond, so a change in that bond at the face changes the value by that alone.", "The cut leaves half of one plane on each side, and a face that ends in a whole plane can have very different values.", "The cut breaks 35.9 Rb–O (2.91 to 3.42 Å) bonds per nm², for the two new faces together.", "With a U, the d or f electrons at a face may have several states, and no other was sought.", "The slab is bare and stoichiometric. A learned potential (PET-OMat) chose its cut and starting positions, from which r²SCAN+U relaxed it, with its middle held. A reconstruction may have been missed.", "The remaining notes are on the crystal's structure and ground state.", "In our tests on oxides, the gap in r²SCAN with a U missed measured ones by 0.5 eV on average, and was about as often too wide as too narrow.", "r²SCAN+U can choose the wrong magnetic order, or give one to a crystal that really has none."], "caution": "The crystal's structure or ground state is in some doubt; see the notes after the results.", "structure": {"cell": {"a": 8.411, "b": 4.868, "c": 6.865, "beta": 101.07}, "sites": [["Rb", "2e", 0, 0.3911, 0.25], ["Cr", "2b", 0.5, 0.5, 0], ["V", "4g", 0.3305, 0.0036, 0.1239], ["O", "2f", 0.5, 0.7144, 0.25], ["O", "4g", 0.1543, 0.1231, 0.6219], ["O", "4g", 0.2966, 0.3219, 0.0214], ["O", "4g", 0.3886, 0.1593, 0.3882]], "relaxed_in": "r²SCAN+U (U = 1 eV on Cr and 1 eV on V)", "starting_structure": "a calculated one from the Materials Project", "slab": {"atoms": 132, "thickness_A": 24.8, "surface_cell": {"a": 6.86, "b": 9.74, "gamma": 90.0}}}, "values": {"surface_energy_J_per_m2": 0.29, "ionisation_energy_eV": 3.95, "electron_affinity_eV": 2.08, "ionisation_energy_hse06_eV": 4.81, "electron_affinity_hse06_eV": 1.7, "gap_at_face_eV": 1.87, "tensile_surface_stress_averaged_over_directions_N_per_m": 0.2, "outer_atoms_move_out_from_slab_middle_A": {"Rb": -0.4}, "moment_within_spheres_of_topmost_atoms_μB": {"Cr": 2.37}, "their_moment_within_spheres_in_the_crystal_μB": {"Cr": 2.38}}, "ground_state": {"method": "r²SCAN+U", "program": "dft", "energy_above_hull_meV_per_atom": 4, "magnetic_order": "ferromagnetic", "kind_of_order_is_decided_in_this_method": false}, "notes_on_the_results": {"notes": ["The remaining notes are on the crystal's structure and ground state.", "The magnetic order is undecided, since the lowest states are too close to rank with confidence."]}, "run_times": {"this_property": ["The learned potential PET-OMat, first guess at the structure, which DFT may not use (22 atoms): 8 s on 4 vCPUs (AMD EPYC).", "The learned potential PET-OMat, screening and relaxations of candidate slabs, 4 runs: from 2.9 min (at most 96 atoms, 1 face) to 10 min (at most 96 atoms, 15 faces) on 16 vCPUs (AMD EPYC), summing to 25 min.", "r²SCAN+U relaxation in a fixed cell, 6 runs (spin-polarised, cell with vacuum): from 86 s (88 atoms, 6 k-points, 5 steps) to 5.0 min (132 atoms, 6 k-points, 8 steps) on 16 vCPUs (AMD EPYC), summing to 17 min.", "r²SCAN+U single point, 12 runs (spin-polarised): from 7 s (22 atoms, 48 k-points) to 2.2 min (132 atoms, 6 k-points, cell with vacuum) on 16 vCPUs (AMD EPYC), summing to 13 min.", "r²SCAN+U single point with band energies, 4 runs (spin-polarised): from 10 s (22 atoms, 45 k-points, bands at 1 k-point) to 4.8 min (132 atoms, 6 k-points, bands at 17 k-points, cell with vacuum) on 16 vCPUs (AMD EPYC), summing to 13 min.", "HSE06 single point with band energies (22 atoms, 45 k-points, bands at 8 k-points, spin-polarised): 58 s on 16 vCPUs (AMD EPYC).", "HSE06 single point, 3 runs (88 atoms, spin-polarised, cell with vacuum): from 4.1 min to 9.2 min (both of those: 4 k-points) on 16 vCPUs (AMD EPYC), summing to 18 min.", "Together these used 23 vCPU-hours.", "These runs were for 3 cuts of its faces together."]}}